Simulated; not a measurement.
{"material": "amorphous SiO₂/largely crystalline HfO₂ with an oxide layer of 75% Ge and 25% In", "family": "dipole layers between amorphous silica and largely crystalline hafnia", "design": {"dopant": "In", "codopant": "Ge", "share": 75}, "added_cations_1e14_per_cm2": {"Ge": 5.44, "In": 1.81}, "method": "Learned potentials made this structure. NEP89 quenched the two films, and PET-MAD relaxed them, and then, with every mass set to 25 u, melted the middle of the stack at 5000 K, held it at 3200 K for 4.5 ps, cooled it to 1400 K in 9 ps and then to 100 K, and relaxed it. r²SCAN at 500 eV (PAW, Γ point, dipole correction) then relaxed it for up to 12 steps, towards 0.12 eV/Å. Atoms tagged 0 stayed where the potentials put them, and those tagged 2 moved as one body. The undoped stacks' and crystalline oxides' values were calculated beforehand in the DFT code, with the same PAW files. A threshold shift is the vacuum step of a blank, which is the same stack with a layer of HfO₂, less this stack's.", "check_against_measurements": "This method missed its check: for six elements, differences between mean shifts were 0.32 V off, where 0.25 was allowed and predicting no change gives 0.44. That supports a large change's direction, and not its size. The other quantities are unchecked. No measured shift was compared for Ge. No measured shift was compared for In.", "limits": "There is no silicon channel, gate metal or fixed charge, and the layer was put at the interface by hand. The potentials have no explicit long-range electrostatics. PET-MAD's energies favour large dipoles more than r²SCAN's do, so it probably exaggerates differences between layers. The slab's free faces can set its gap. The melt's height is fixed by an assumed volume for each oxide, which the added thickness mostly repeats.", "note": "This is one small glass. Its step scatters from glass to glass by 0.6 to 1.2 V, depending on the layer, so only the mean of many is a prediction. A state's shares are as the DFT code divides it among the atoms, and another division would give other shares.", "zero_of_the_shifts": "The blank only adds HfO₂ to HfO₂, which should shift nothing, yet its vacuum step lies 0.26 ± 0.05 V from that of the stack with no layer, for an unknown cause. So the zero of these shifts is unsure by about that much, and those from the blank were mostly more negative than the measured ones. This layer's mean shift is negative from the blank and positive from the stack with no layer, so the calculation doesn't show which way it moves a threshold.", "threshold_shift_of_all_cells_V": {"mean": -0.107, "standard_error": 0.071, "cells": 124, "mean_from_the_stack_with_no_layer": 0.168}, "r2SCAN": {"vacuum_step_hafnia_less_silica_eV": -0.713, "slab_gap_eV": 2.825, "highest_filled_state_shares": {"O": 0.94, "Si": 0.0, "Hf": 0.06, "Ge": 0.0, "In": 0.0}, "lowest_empty_state_shares": {"O": 0.56, "Si": 0.02, "Hf": 0.04, "Ge": 0.12, "In": 0.26}, "threshold_shift_V": -0.977, "largest_force_left_eV_per_angstrom": 0.109, "dopants": {"Ge": {"effective_coordination_number": 4.05, "oxygen_bond_angstrom": 1.762, "share_of_its_oxygens_on_Si": 0.43, "share_of_its_oxygens_on_Hf": 0.33}, "In": {"effective_coordination_number": 4.81, "oxygen_bond_angstrom": 2.126, "share_of_its_oxygens_on_Si": 0.11, "share_of_its_oxygens_on_Hf": 0.44}}, "Si_O_Si_bridges": 41, "oxygens_on_one_Si": 14, "O_O_bonds": 0}, "structure_from_the_learned_potentials": {"cell_angstrom": [10.5, 10.5, 29.0], "elements": "O O O O O O O O O Si O O Si Si O Si Si Si O O O O O O O Si O O O O O Si O O O O O O O O O O Si Si Si O Si O O O Si O O O Si Si O O Si Si Si O Si O Si Si O O Si O Si Si O Hf O O O O O O O Hf Hf O O O Hf Hf O Hf O O O Hf Hf O Hf O O O Hf O O O O O O Hf O O O O Hf O O Hf O Hf Hf O O O O Hf O Hf O O O O O Hf O Hf Hf O Hf Hf O Hf O Hf O O Ge O O O Ge Ge O O O O O Ge In O Ge O O Ge In O O O O", "tags": "10010001001010111010110111011000110111100011001000000010111011111011000022212112122111212112221111111212121121222111112212211211122222122122212211111111111111111111111", "positions_angstrom": [[2.627, 2.228, 10.194], [7.977, 2.748, 6.854], [0.426, 9.484, 7.436], [4.582, 6.548, 15.656], [2.584, 2.646, 5.726], [4.185, 0.449, 6.188], [9.515, 9.741, 5.25], [1.553, 5.771, 9.787], [2.039, 4.202, 7.753], [7.746, 1.691, 8.05], [9.603, 10.437, 12.128], [6.371, 1.012, 7.593], [2.235, 0.828, 9.495], [0.568, 9.525, 5.81], [6.428, 4.264, 13.231], [5.29, 5.017, 9.65], [1.829, 5.942, 11.351], [9.56, 9.828, 8.224], [5.26, 0.664, 10.147], [1.297, 8.131, 5.313], [8.663, 6.009, 10.148], [3.123, 9.988, 9.543], [8.597, 4.931, 5.613], [8.698, 7.959, 11.828], [7.487, 2.016, 9.651], [8.322, 0.405, 16.931], [0.085, 3.268, 6.225], [8.645, 5.45, 12.738], [5.551, 6.11, 10.825], [8.351, 9.051, 7.469], [9.152, 0.88, 8.054], [5.559, 10.349, 6.846], [4.142, 2.658, 12.758], [0.355, 6.379, 11.886], [2.138, 6.81, 7.488], [1.044, 0.352, 10.526], [9.542, 9.256, 9.727], [6.568, 1.842, 12.219], [2.302, 4.49, 11.933], [9.245, 4.48, 8.196], [2.243, 1.184, 7.879], [7.773, 6.522, 7.564], [9.22, 6.437, 11.61], [4.691, 7.282, 11.549], [9.147, 3.828, 6.688], [1.614, 5.299, 5.43], [5.704, 2.795, 13.228], [8.038, 7.598, 5.227], [1.598, 0.23, 5.477], [6.657, 4.666, 8.823], [1.607, 3.85, 6.234], [4.051, 5.562, 8.746], [10.165, 6.702, 6.593], [6.602, 9.758, 5.706], [6.69, 1.114, 10.765], [1.216, 6.734, 6.153], [1.321, 1.004, 13.181], [5.264, 7.531, 13.039], [4.7, 9.736, 9.584], [2.69, 1.112, 6.31], [7.719, 4.941, 13.948], [3.087, 6.944, 11.595], [8.794, 9.432, 11.158], [4.97, 8.58, 10.656], [0.727, 10.498, 12.102], [8.066, 5.465, 8.744], [4.822, 3.67, 10.388], [7.38, 10.154, 10.951], [8.619, 6.443, 6.191], [5.19, 9.317, 8.078], [2.451, 5.576, 8.501], [8.099, 9.102, 5.857], [5.529, 3.907, 21.956], [4.059, 7.408, 23.343], [2.764, 2.161, 23.718], [1.618, 5.751, 20.088], [5.206, 9.158, 23.769], [9.396, 7.172, 17.681], [8.38, 3.963, 15.062], [8.058, 3.909, 21.766], [6.954, 2.046, 19.923], [6.646, 5.658, 22.246], [1.395, 2.161, 22.243], [1.842, 0.67, 18.079], [1.758, 7.101, 17.89], [3.15, 4.351, 14.934], [1.396, 9.16, 22.241], [0.378, 5.652, 18.296], [10.457, 2.158, 23.77], [3.079, 0.423, 19.596], [9.529, 2.197, 19.904], [2.764, 9.162, 23.716], [2.762, 5.664, 23.717], [4.059, 0.408, 23.346], [8.331, 3.824, 19.611], [4.152, 5.542, 19.512], [2.958, 3.895, 19.704], [4.197, 2.317, 19.599], [0.178, 2.159, 16.212], [6.844, 5.736, 20.068], [5.648, 9.078, 18.527], [2.809, 7.41, 21.758], [1.773, 9.175, 20.104], [5.204, 5.657, 23.768], [4.599, 3.647, 17.235], [8.013, 5.66, 23.722], [9.424, 5.602, 19.764], [5.801, 2.192, 18.216], [0.279, 3.91, 21.956], [6.914, 9.137, 20.144], [0.28, 7.41, 21.956], [10.457, 9.159, 23.769], [9.31, 7.409, 23.348], [1.738, 9.153, 15.342], [7.284, 1.612, 16.9], [5.705, 5.665, 18.32], [1.704, 2.146, 20.159], [8.442, 8.08, 16.098], [4.058, 3.907, 23.346], [8.059, 0.409, 21.764], [6.868, 4.04, 18.205], [8.015, 2.161, 23.723], [8.06, 7.408, 21.764], [0.489, 2.116, 18.41], [1.617, 3.905, 18.232], [6.646, 2.16, 22.248], [4.237, 9.169, 19.961], [5.524, 2.525, 14.819], [3.212, 1.538, 15.839], [2.809, 0.41, 21.76], [5.531, 0.41, 21.956], [9.312, 0.408, 23.347], [0.28, 0.409, 21.952], [1.394, 5.661, 22.242], [2.857, 7.562, 19.641], [5.206, 2.158, 23.773], [6.647, 9.159, 22.246], [8.54, 0.151, 19.762], [5.533, 7.408, 21.955], [9.309, 3.909, 23.35], [8.015, 9.162, 23.721], [8.346, 7.378, 19.577], [2.806, 3.91, 21.762], [10.456, 5.66, 23.771], [3.401, 3.249, 11.322], [7.587, 9.776, 17.898], [1.913, 6.714, 14.364], [4.259, 7.681, 17.973], [1.564, 4.986, 14.715], [4.034, 3.015, 15.665], [1.143, 8.946, 12.588], [6.852, 7.308, 18.03], [9.58, 3.873, 17.757], [9.531, 0.686, 17.993], [6.53, 8.625, 15.503], [9.952, 3.74, 15.82], [2.936, 7.629, 16.285], [8.934, 10.009, 15.745], [5.789, 7.294, 14.678], [0.51, 5.231, 16.188], [9.775, 7.688, 14.662], [0.84, 8.171, 14.122], [1.459, 0.83, 15.209], [7.276, 6.281, 14.826], [0.375, 3.878, 14.148], [4.861, 0.359, 18.116], [9.476, 8.992, 19.94]]}, "structure_after_r2SCAN": {"cell_angstrom": [10.5, 10.5, 29.0], "elements": "O O O O O O O O O Si O O Si Si O Si Si Si O O O O O O O Si O O O O O Si O O O O O O O O O O Si Si Si O Si O O O Si O O O Si Si O O Si Si Si O Si O Si Si O O Si O Si Si O Hf O O O O O O O Hf Hf O O O Hf Hf O Hf O O O Hf Hf O Hf O O O Hf O O O O O O Hf O O O O Hf O O Hf O Hf Hf O O O O Hf O Hf O O O O O Hf O Hf Hf O Hf Hf O Hf O Hf O O Ge O O O Ge Ge O O O O O Ge In O Ge O O Ge In O O O O", "tags": "10010001001010111010110111011000110111100011001000000010111011111011000022212112122111212112221111111212121121222111112212211211122222122122212211111111111111111111111", "positions_angstrom": [[2.647, 2.291, 10.159], [7.977, 2.748, 6.854], [0.426, 9.484, 7.436], [4.9, 5.951, 15.405], [2.584, 2.646, 5.726], [4.185, 0.449, 6.188], [9.515, 9.741, 5.25], [1.536, 5.642, 9.778], [2.039, 4.202, 7.753], [7.746, 1.691, 8.05], [9.684, 10.45, 12.131], [6.371, 1.012, 7.593], [2.246, 0.868, 9.491], [0.568, 9.525, 5.81], [6.437, 4.362, 12.97], [5.302, 5.046, 9.64], [1.857, 5.989, 11.299], [9.56, 9.828, 8.224], [5.306, 0.707, 10.132], [1.297, 8.131, 5.313], [8.696, 6.124, 10.056], [3.156, 10.043, 9.575], [8.597, 4.931, 5.613], [8.692, 7.985, 11.821], [7.507, 2.052, 9.638], [8.404, 0.142, 16.389], [0.085, 3.268, 6.225], [8.767, 5.348, 12.503], [5.62, 6.182, 10.748], [8.351, 9.051, 7.469], [9.152, 0.88, 8.054], [5.559, 10.349, 6.846], [4.167, 2.7, 12.754], [0.385, 6.462, 11.772], [2.138, 6.81, 7.488], [1.043, 0.42, 10.487], [9.568, 9.262, 9.727], [6.597, 1.871, 12.203], [2.335, 4.555, 11.982], [9.245, 4.48, 8.196], [2.243, 1.184, 7.879], [7.773, 6.522, 7.564], [9.261, 6.499, 11.514], [4.714, 7.316, 11.462], [9.147, 3.828, 6.688], [1.614, 5.299, 5.43], [5.751, 2.887, 13.148], [8.038, 7.598, 5.227], [1.598, 0.23, 5.477], [6.657, 4.666, 8.823], [1.607, 3.85, 6.234], [4.051, 5.562, 8.746], [10.165, 6.702, 6.593], [6.602, 9.758, 5.706], [6.734, 1.143, 10.758], [1.216, 6.734, 6.153], [1.535, 0.823, 13.184], [5.127, 7.477, 13.009], [4.73, 9.786, 9.584], [2.69, 1.112, 6.31], [7.804, 4.879, 13.677], [3.123, 6.983, 11.363], [8.847, 9.469, 11.172], [5.038, 8.654, 10.665], [0.813, 10.471, 12.062], [8.066, 5.465, 8.744], [4.828, 3.735, 10.434], [7.439, 10.201, 10.953], [8.619, 6.443, 6.191], [5.19, 9.317, 8.078], [2.451, 5.576, 8.501], [8.099, 9.102, 5.857], [5.553, 3.589, 21.388], [4.083, 7.09, 22.775], [2.788, 1.843, 23.15], [1.653, 5.424, 19.543], [5.23, 8.839, 23.201], [9.541, 6.96, 17.266], [8.376, 3.797, 14.712], [8.082, 3.591, 21.198], [6.964, 1.739, 19.36], [6.67, 5.339, 21.679], [1.419, 1.842, 21.676], [1.881, 0.397, 17.428], [1.862, 6.722, 17.368], [3.009, 4.361, 14.855], [1.42, 8.841, 21.673], [0.422, 5.356, 17.804], [10.481, 1.839, 23.202], [3.126, 0.078, 19.022], [9.533, 1.907, 19.395], [2.788, 8.844, 23.148], [2.786, 5.345, 23.149], [4.083, 0.089, 22.778], [8.327, 3.546, 19.062], [4.204, 5.299, 19.101], [3.059, 3.595, 19.106], [4.234, 1.941, 19.109], [0.241, 1.907, 15.751], [6.898, 5.407, 19.53], [5.735, 8.773, 17.854], [2.833, 7.091, 21.191], [1.826, 8.87, 19.518], [5.228, 5.339, 23.201], [4.449, 3.576, 17.091], [8.037, 5.342, 23.155], [9.463, 5.288, 19.258], [5.813, 1.913, 17.709], [0.303, 3.592, 21.389], [6.939, 8.837, 19.544], [0.304, 7.092, 21.388], [10.481, 8.841, 23.201], [9.334, 7.091, 22.781], [2.014, 8.787, 15.055], [7.325, 1.3, 16.423], [5.696, 5.382, 17.797], [1.746, 1.808, 19.577], [8.494, 7.855, 15.802], [4.082, 3.588, 22.779], [8.083, 0.091, 21.196], [6.88, 3.745, 17.64], [8.039, 1.843, 23.156], [8.084, 7.09, 21.197], [0.48, 1.873, 17.931], [1.653, 3.61, 17.692], [6.67, 1.841, 21.681], [4.294, 8.863, 19.322], [5.625, 2.8, 14.761], [3.484, 1.453, 15.479], [2.833, 0.091, 21.192], [5.555, 0.091, 21.389], [9.336, 0.09, 22.779], [0.304, 0.091, 21.385], [1.418, 5.342, 21.675], [2.939, 7.242, 19.102], [5.23, 1.84, 23.205], [6.671, 8.84, 21.678], [8.586, -0.171, 19.225], [5.557, 7.09, 21.388], [9.333, 3.59, 22.782], [8.039, 8.843, 23.154], [8.396, 7.063, 19.092], [2.83, 3.591, 21.194], [10.48, 5.341, 23.203], [3.403, 3.271, 11.324], [7.747, 9.429, 17.344], [1.957, 6.475, 13.885], [4.37, 7.29, 17.456], [1.465, 4.755, 14.174], [3.995, 3.052, 15.435], [1.188, 8.873, 12.352], [6.998, 6.959, 17.493], [9.611, 3.575, 17.291], [9.61, 0.385, 17.461], [6.36, 8.452, 15.443], [9.979, 3.443, 15.36], [3.079, 6.995, 15.774], [8.94, 9.759, 15.171], [5.862, 7.082, 14.528], [0.434, 4.99, 15.671], [9.924, 7.465, 14.417], [0.943, 8.014, 13.856], [1.758, 0.458, 15.226], [7.472, 6.286, 14.509], [0.331, 3.586, 13.649], [4.933, 0.058, 17.542], [9.52, 8.7, 19.468]]}, "run_times": ["melt and quench of 2 cells with the learned potential PET-MAD, 64 runs (167 atoms): 2,345 to 8,513 s each on 4 vCPUs (AMD EPYC, Intel Xeon).", "r²SCAN relaxation, 126 runs (167 atoms): 116 to 744 s each on 16 vCPUs (AMD EPYC, Intel Xeon).", "HSE06 single point, 4 runs (167 atoms): 436 to 985 s each on 16 vCPUs (AMD EPYC, Intel Xeon).", "r²SCAN relaxation (167 atoms): 988 s on 16 vCPUs (Intel Xeon)."]}